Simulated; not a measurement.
{"formula": "ZnAlPS", "space_group": "R3m", "property": "effective masses", "method": {"name": "r²SCAN without spin–orbit coupling or phonons, as the bare bands' conductivity masses, averaged over each edge's carriers at 300 K", "program": "The DFT code and BoltzTraP2 26.3.1", "known_error": "In our tests against HSE06 with spin–orbit coupling, r²SCAN's mean masses were 8% off for the electrons of 12 semiconductors and 13% off for the holes of nine, which were mostly too light."}, "notes": ["A carrier's mass is the harmonic mean over directions.", "The distance to the next band is the least at one k-point, among the states within 0.1 eV of the edge.", "Spin–orbit coupling splits a degenerate valence top, and can make the holes' density-of-states mass lighter.", "Coordinates of k are in the reciprocal axes of the conventional cell.", "The remaining notes are on the crystal's structure and ground state.", "The gap in r²SCAN is typically 20 to 30% too narrow, by our tests."], "values": {"electron_mass_mₑ": 0.38, "electron_masses_by_direction_mₑ": {"in the ab plane": 0.36, "along c": 0.42}, "electron_density_of_states_mass_mₑ": 0.88, "effective_density_of_conduction_states_at_300_K_per_cm3": 2.1e+19, "conduction_bottom_at": "zone-boundary point k = (0, 0.5, 1)", "distance_to_the_next_conduction_band_eV": 0.75, "hole_mass_mₑ": 0.6, "hole_masses_by_direction_mₑ": {"in the ab plane": 0.44, "along c": 2.1}, "hole_density_of_states_mass_mₑ": 1.5, "effective_density_of_valence_states_at_300_K_per_cm3": 4.4e+19, "valence_top_at": "Γ", "distance_to_the_next_valence_band_eV": 0.0}, "structure": {"cell": {"a": 3.847, "c": 18.768}, "sites": [["Zn", "3a", 0, 0, 0], ["Al", "3a", 0, 0, 0.4977], ["P", "3a", 0, 0, 0.1243], ["S", "3a", 0, 0, 0.6207]], "relaxed_in": "r²SCAN", "starting_structure": "a calculated one, made by putting other elements into a structure from the Materials Project or the Crystallography Open Database and relaxing it with the learned potential PET-OMat"}, "ground_state": {"method": "r²SCAN", "program": "dft", "energy_above_hull_meV_per_atom": 0, "magnetic_order": "none"}, "notes_on_the_results": {"notes": ["Two bands meet at the valence top."]}, "run_times": {"this_property": ["r²SCAN single point with band energies, 5 runs (4 atoms, 108 k-points): from 5 s (bands at 248 k-points) to 8 s (bands at 98 k-points) on 4 vCPUs, summing to 32 s.", "BoltzTraP2, band interpolation and Boltzmann transport (4 atoms, 4 bands, 601 irreducible k-points): 11 s on 4 vCPUs (AMD EPYC).", "Together these used 2.9 vCPU-minutes."]}}